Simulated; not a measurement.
{"material": "amorphous SiO₂/largely crystalline HfO₂ with an oxide layer of 75% Po and 25% Ra", "family": "dipole layers between amorphous silica and largely crystalline hafnia", "design": {"dopant": "Ra", "codopant": "Po", "share": 75}, "added_cations_1e14_per_cm2": {"Po": 5.44, "Ra": 1.81}, "method": "Learned potentials made this structure. NEP89 quenched the two films, and PET-MAD relaxed them, and then, with every mass set to 25 u, melted the middle of the stack at 5000 K, held it at 3200 K for 4.5 ps, cooled it to 1400 K in 9 ps and then to 100 K, and relaxed it. r²SCAN at 500 eV (PAW, Γ point, dipole correction) then relaxed it for up to 12 steps, towards 0.12 eV/Å. Atoms tagged 0 stayed where the potentials put them, and those tagged 2 moved as one body. The undoped stacks' and crystalline oxides' values were calculated beforehand in the DFT code, with the same PAW files. A threshold shift is the vacuum step of a blank, which is the same stack with a layer of HfO₂, less this stack's.", "check_against_measurements": "This method missed its check: for six elements, differences between mean shifts were 0.32 V off, where 0.25 was allowed and predicting no change gives 0.44. That supports a large change's direction, and not its size. The other quantities are unchecked. No measured shift was compared for Po. No measured shift was compared for Ra.", "limits": "There is no silicon channel, gate metal or fixed charge, and the layer was put at the interface by hand. The potentials have no explicit long-range electrostatics. PET-MAD's energies favour large dipoles more than r²SCAN's do, so it probably exaggerates differences between layers. The slab's free faces can set its gap. The melt's height is fixed by an assumed volume for each oxide, which the added thickness mostly repeats.", "note": "This is one small glass. Its step scatters from glass to glass by 0.6 to 1.2 V, depending on the layer, so only the mean of many is a prediction. A state's shares are as the DFT code divides it among the atoms, and another division would give other shares.", "zero_of_the_shifts": "The blank only adds HfO₂ to HfO₂, which should shift nothing, yet its vacuum step lies 0.26 ± 0.05 V from that of the stack with no layer, for an unknown cause. So the zero of these shifts is unsure by about that much, and those from the blank were mostly more negative than the measured ones.", "threshold_shift_of_all_cells_V": {"mean": -1.266, "standard_error": 0.074, "cells": 126, "mean_from_the_stack_with_no_layer": -0.997}, "r2SCAN": {"vacuum_step_hafnia_less_silica_eV": -0.046, "slab_gap_eV": 2.524, "highest_filled_state_shares": {"O": 0.94, "Si": 0.0, "Hf": 0.05, "Po": 0.0, "Ra": 0.0}, "lowest_empty_state_shares": {"O": 0.47, "Si": 0.04, "Hf": 0.0, "Po": 0.49, "Ra": 0.0}, "threshold_shift_V": -1.878, "largest_force_left_eV_per_angstrom": 0.111, "dopants": {"Po": {"effective_coordination_number": 3.52, "oxygen_bond_angstrom": 2.075, "share_of_its_oxygens_on_Si": 0.47, "share_of_its_oxygens_on_Hf": 0.26}, "Ra": {"effective_coordination_number": 7.41, "oxygen_bond_angstrom": 2.902, "share_of_its_oxygens_on_Si": 0.4, "share_of_its_oxygens_on_Hf": 0.53}}, "Si_O_Si_bridges": 42, "oxygens_on_one_Si": 12, "O_O_bonds": 0}, "structure_from_the_learned_potentials": {"cell_angstrom": [10.5, 10.5, 30.0], "elements": "O O O O O Si O Si O O O O Si O Si O Si O Si O O O O Si O Si Si Si O Si O O O Si O Si Si O Si Si O O Si O O Si O Si O O O O O O O Si Si O O O O Si O O O O O O Si O O Si O O O O Hf O Hf Hf Hf Hf O O O O O O O Hf O O O O O O Hf O Hf Hf O O O O O O Hf O O O O Hf O Hf O O O Hf O Hf O O O O Hf O O O O O Hf Hf Hf O O Hf Hf O O Hf O Hf Hf Hf O Po O O Po O O Ra Po O O O O Po O O O Ra Po O O Po", "tags": "1110100010101001100111111110100100011111110100100011001110100000010000101121112222212122212111212212111121221121212122222211221222121111121121121111111111111111111111", "positions_angstrom": [[5.301, 0.753, 10.775], [2.65, 7.735, 10.091], [5.017, 4.03, 12.126], [7.817, 4.798, 8.158], [2.461, 3.778, 11.656], [1.522, 1.25, 6.407], [5.402, 3.393, 7.901], [4.64, 0.647, 6.538], [0.057, 4.487, 15.86], [2.52, 8.545, 5.587], [3.468, 2.225, 9.77], [1.077, 5.396, 6.888], [4.243, 0.811, 9.536], [9.558, 6.74, 8.119], [8.636, 4.002, 7.002], [9.435, 1.13, 9.61], [3.604, 7.678, 11.41], [3.071, 0.876, 6.293], [10.462, 2.067, 8.76], [5.192, 7.556, 11.022], [3.932, 0.322, 14.089], [7.402, 6.831, 9.577], [6.274, 1.958, 13.408], [0.462, 5.994, 16.456], [10.225, 1.479, 12.277], [9.006, 8.555, 12.245], [6.764, 7.164, 11.025], [1.106, 8.886, 6.304], [9.464, 4.558, 13.011], [4.436, 5.568, 5.906], [0.708, 10.421, 5.844], [0.865, 2.648, 10.022], [4.964, 9.688, 5.905], [10.241, 6.297, 6.7], [1.336, 2.779, 5.802], [0.302, 1.306, 13.816], [3.762, 4.75, 11.44], [8.722, 9.118, 13.746], [2.788, 10.434, 12.986], [9.384, 0.638, 11.182], [3.332, 6.198, 12.093], [9.318, 5.188, 10.4], [2.011, 4.146, 6.434], [9.858, 9.584, 11.318], [1.316, 8.785, 7.931], [4.153, 4.334, 8.386], [2.527, 1.098, 11.839], [5.995, 3.208, 6.377], [0.04, 7.7, 5.922], [4.352, 5.691, 7.527], [9.688, 7.088, 12.198], [0.372, 5.368, 19.14], [7.597, 3.036, 6.271], [9.241, 5.176, 6.032], [3.088, 10.178, 9.53], [2.231, 2.371, 10.846], [8.947, 5.639, 11.956], [9.753, 3.099, 7.743], [7.318, 5.917, 11.963], [5.626, 4.54, 5.512], [3.855, 8.33, 7.826], [4.02, 8.399, 6.196], [4.667, 7.1, 5.46], [5.421, 1.825, 5.773], [1.115, 1.322, 7.952], [7.504, 8.483, 11.598], [2.792, 3.655, 7.787], [5.012, 0.698, 8.123], [2.661, 8.774, 8.848], [3.067, 4.83, 5.392], [4.111, 4.886, 9.879], [8.626, 5.834, 9.088], [2.104, 2.861, 20.552], [3.798, 5.137, 18.781], [2.215, 1.96, 24.607], [1.529, 2.936, 17.922], [4.166, 9.408, 20.49], [7.558, 8.018, 18.831], [7.464, 8.357, 24.18], [2.213, 5.771, 23.084], [0.464, 8.358, 24.182], [0.465, 3.107, 24.182], [7.465, 6.884, 22.792], [9.158, 0.279, 21.013], [0.464, 9.609, 22.598], [2.879, 4.474, 15.248], [0.465, 1.636, 22.792], [5.715, 7.212, 24.606], [0.465, 4.359, 22.599], [5.896, 6.841, 19.143], [9.212, 9.651, 24.553], [0.914, 8.079, 19.326], [2.3, 5.525, 20.954], [0.738, 6.737, 15.024], [9.213, 1.96, 24.606], [9.265, 3.055, 20.193], [3.965, 8.357, 24.183], [7.463, 1.635, 22.792], [5.798, 1.584, 19.307], [5.714, 5.771, 23.084], [5.621, 5.502, 20.802], [4.376, 2.566, 16.353], [3.996, 2.642, 18.868], [5.6, 4.835, 14.962], [2.214, 7.211, 24.608], [5.704, 2.938, 20.848], [5.713, 0.522, 23.081], [9.214, 7.21, 24.607], [5.701, 0.29, 20.967], [4.162, 0.122, 18.839], [3.962, 4.357, 22.601], [0.283, 9.69, 20.457], [7.464, 9.608, 22.596], [2.174, 6.545, 19.18], [3.962, 9.607, 22.599], [5.866, 8.29, 20.635], [2.212, 9.652, 24.556], [2.213, 0.522, 23.082], [0.464, 6.885, 22.793], [9.214, 0.522, 23.081], [5.714, 1.961, 24.607], [5.713, 4.403, 24.558], [7.03, 3.004, 18.693], [9.18, 5.524, 21.01], [7.464, 3.107, 24.182], [3.964, 1.635, 22.793], [3.78, 7.763, 19.399], [3.964, 6.884, 22.796], [7.462, 4.358, 22.599], [2.211, 4.402, 24.559], [7.478, 4.084, 20.389], [9.214, 5.771, 23.083], [7.549, 9.504, 20.353], [0.425, 0.469, 18.917], [9.81, 1.026, 15.017], [2.274, 1.305, 18.982], [3.968, 4.017, 20.506], [9.214, 4.4, 24.555], [2.279, 10.483, 20.801], [0.407, 4.027, 20.572], [5.714, 9.653, 24.555], [9.22, 6.77, 19.274], [3.074, 3.907, 17.287], [3.964, 3.106, 24.183], [7.56, 5.555, 19.012], [6.669, 9.884, 13.88], [1.226, 2.618, 14.06], [7.836, 0.731, 11.626], [4.085, 10.449, 16.344], [3.401, 8.589, 15.993], [1.329, 10.444, 13.744], [0.135, 9.208, 16.031], [0.933, 4.696, 13.967], [5.471, 6.837, 17.156], [1.936, 5.898, 17.215], [6.762, 10.366, 15.747], [2.25, 0.455, 16.997], [6.494, 2.324, 11.486], [5.957, 7.926, 14.278], [7.275, 0.302, 18.875], [9.254, 8.31, 20.6], [9.242, 2.219, 17.458], [4.494, 3.266, 14.408], [3.217, 8.962, 12.347], [9.84, 6.815, 17.265], [4.634, 6.823, 15.362]]}, "structure_after_r2SCAN": {"cell_angstrom": [10.5, 10.5, 30.0], "elements": "O O O O O Si O Si O O O O Si O Si O Si O Si O O O O Si O Si Si Si O Si O O O Si O Si Si O Si Si O O Si O O Si O Si O O O O O O O Si Si O O O O Si O O O O O O Si O O Si O O O O Hf O Hf Hf Hf Hf O O O O O O O Hf O O O O O O Hf O Hf Hf O O O O O O Hf O O O O Hf O Hf O O O Hf O Hf O O O O Hf O O O O O Hf Hf Hf O O Hf Hf O O Hf O Hf Hf Hf O Po O O Po O O Ra Po O O O O Po O O O Ra Po O O Po", "tags": "1110100010101001100111111110100100011111110100100011001110100000010000101121112222212122212111212212111121221121212122222211221222121111121121121111111111111111111111", "positions_angstrom": [[5.285, 0.787, 10.775], [2.582, 7.708, 10.059], [4.959, 3.988, 12.129], [7.817, 4.798, 8.158], [2.423, 3.753, 11.658], [1.522, 1.25, 6.407], [5.402, 3.393, 7.901], [4.64, 0.647, 6.538], [-0.306, 4.288, 15.747], [2.52, 8.545, 5.587], [3.429, 2.215, 9.758], [1.077, 5.396, 6.888], [4.237, 0.817, 9.539], [9.558, 6.74, 8.119], [8.636, 4.002, 7.002], [9.443, 1.089, 9.574], [3.541, 7.642, 11.374], [3.071, 0.876, 6.293], [10.462, 2.067, 8.76], [5.104, 7.526, 10.909], [3.8, 0.255, 14.087], [7.402, 6.855, 9.533], [6.14, 1.885, 13.433], [0.046, 5.801, 16.361], [10.204, 1.422, 12.195], [8.856, 8.503, 12.265], [6.676, 7.151, 10.95], [1.106, 8.886, 6.304], [9.219, 4.448, 12.957], [4.436, 5.568, 5.906], [0.708, 10.421, 5.844], [0.845, 2.666, 10.012], [4.964, 9.688, 5.905], [10.241, 6.297, 6.7], [1.336, 2.779, 5.802], [0.2, 1.178, 13.763], [3.726, 4.719, 11.44], [8.559, 9.002, 13.776], [2.692, 10.376, 12.96], [9.322, 0.586, 11.143], [3.29, 6.174, 12.077], [9.261, 5.154, 10.397], [2.011, 4.146, 6.434], [9.719, 9.513, 11.322], [1.316, 8.785, 7.931], [4.153, 4.334, 8.386], [2.493, 1.066, 11.816], [5.995, 3.208, 6.377], [0.04, 7.7, 5.922], [4.352, 5.691, 7.527], [9.52, 7.024, 12.203], [-0.094, 5.166, 19.046], [7.597, 3.036, 6.271], [9.241, 5.176, 6.032], [3.098, 10.165, 9.533], [2.197, 2.347, 10.846], [8.789, 5.581, 11.936], [9.753, 3.099, 7.743], [7.165, 5.866, 11.863], [5.626, 4.54, 5.512], [3.855, 8.33, 7.826], [4.02, 8.399, 6.196], [4.667, 7.1, 5.46], [5.421, 1.825, 5.773], [1.115, 1.322, 7.952], [7.364, 8.457, 11.595], [2.792, 3.655, 7.787], [5.012, 0.698, 8.123], [2.661, 8.774, 8.848], [3.067, 4.83, 5.392], [4.086, 4.87, 9.879], [8.626, 5.834, 9.088], [1.619, 2.622, 20.425], [3.364, 4.923, 18.7], [1.74, 1.698, 24.511], [1.103, 2.76, 17.813], [3.687, 9.181, 20.413], [7.061, 7.791, 18.763], [6.99, 8.096, 24.084], [1.738, 5.51, 22.989], [-0.01, 8.097, 24.087], [-0.01, 2.846, 24.086], [6.99, 6.623, 22.696], [8.703, 0.024, 20.896], [-0.011, 9.348, 22.502], [2.624, 4.398, 15.152], [-0.01, 1.374, 22.697], [5.241, 6.951, 24.51], [-0.01, 4.098, 22.504], [5.4, 6.623, 19.11], [8.738, 9.39, 24.458], [0.492, 7.865, 19.222], [1.835, 5.272, 20.859], [0.444, 6.529, 14.943], [8.739, 1.698, 24.51], [8.792, 2.821, 20.055], [3.49, 8.096, 24.088], [6.989, 1.373, 22.696], [5.326, 1.366, 19.247], [5.239, 5.51, 22.988], [5.136, 5.258, 20.724], [4.07, 2.407, 16.265], [3.546, 2.422, 18.758], [5.33, 4.758, 14.959], [1.739, 6.949, 24.513], [5.231, 2.697, 20.79], [5.239, 0.26, 22.986], [8.74, 6.949, 24.512], [5.218, 0.043, 20.875], [3.694, -0.12, 18.725], [3.488, 4.096, 22.505], [-0.169, 9.452, 20.353], [6.989, 9.347, 22.501], [1.707, 6.31, 19.108], [3.488, 9.346, 22.503], [5.387, 8.059, 20.574], [1.737, 9.391, 24.461], [1.739, 0.261, 22.987], [-0.01, 6.624, 22.697], [8.74, 0.261, 22.985], [5.239, 1.7, 24.511], [5.239, 4.142, 24.463], [6.51, 2.798, 18.611], [8.708, 5.276, 20.898], [6.989, 2.845, 24.087], [3.49, 1.374, 22.698], [3.309, 7.534, 19.34], [3.489, 6.622, 22.7], [6.987, 4.097, 22.503], [1.736, 4.14, 24.464], [7.016, 3.848, 20.292], [8.74, 5.51, 22.988], [7.084, 9.265, 20.266], [0.02, 0.167, 18.726], [9.63, 0.888, 14.874], [1.789, 1.119, 18.884], [3.507, 3.783, 20.434], [8.739, 4.139, 24.46], [1.814, 10.271, 20.704], [-0.091, 3.805, 20.464], [5.24, 9.391, 24.46], [8.735, 6.532, 19.154], [2.663, 3.702, 17.214], [3.49, 2.845, 24.088], [7.068, 5.34, 18.929], [6.56, 9.822, 13.973], [1.132, 2.481, 14.029], [7.786, 0.745, 11.595], [3.799, 10.323, 16.334], [3.023, 8.51, 15.882], [1.215, 10.323, 13.65], [0.032, 9.097, 16.062], [0.682, 4.536, 13.958], [4.998, 6.761, 17.106], [1.51, 5.679, 17.144], [6.656, 10.442, 15.778], [1.992, 0.45, 16.796], [6.452, 2.312, 11.566], [5.659, 7.97, 14.373], [6.783, 0.071, 18.787], [8.807, 8.066, 20.469], [8.612, 1.858, 17.312], [4.267, 3.196, 14.396], [3.164, 8.921, 12.307], [9.415, 6.625, 17.142], [4.278, 6.777, 15.304]]}, "run_times": ["melt and quench of 2 cells with the learned potential PET-MAD, 64 runs (166 atoms): 2,063 to 6,003 s each on 4 vCPUs (AMD EPYC, Intel Xeon).", "r²SCAN relaxation, 128 runs (166 atoms): 557 to 3,109 s each on 16 vCPUs (AMD EPYC, Intel Xeon).", "HSE06 single point, 4 runs (166 atoms): 847 to 1,569 s each on 16 vCPUs (AMD EPYC, Intel Xeon)."]}